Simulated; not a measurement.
{"formula": "KLiZnSe2", "space_group": "I-4m2", "property": "relaxed structure and formation energy", "method": {"name": "r²SCAN", "program": "dft", "known_error": "On compounds other than oxides and halides in our tests, it missed measured formation enthalpies by 0.06 eV per atom and volumes by 1.6% on average. Its competing phases and elements may have used any of our builds. Put on one zero, their energies agreed within 0.13 meV per atom in nine of ten, but about one magnetic run in fifty ended in another state."}, "notes": ["A learned potential took the relaxation's first steps, and DFT finished it. No distortion of lower symmetry was looked for, except any that an order of spins or orbitals brings, so the crystal may be unstable against one.", "The hull is built from a list of measured and predicted phases of these elements, in the same method. Most of those were relaxed by a learned potential and then loosely by DFT, which in a few left the potential's cell as it was.", "The formation energy is relative to bcc K, bcc Li, hcp Zn and trigonal Se.", "Our list of phases has no other structure of this formula, so none was compared.", "The gap in r²SCAN is typically 20 to 30% too narrow, by our tests."], "values": {"formation_energy_eV_per_atom": -1.246, "energy_above_hull_meV_per_atom": 0, "cohesive_energy_eV_per_atom": 3.04, "band_gap_eV": 2.43, "gap_is_direct": false, "least_direct_gap_eV": 2.47, "density_g_per_cm3": 3.85, "volume_Å3_per_atom": 23.22, "magnetic_order": "none", "dimensions_of_bonding": 3, "is_polar": false, "nearest_neighbours_Å": {"Li–Se": 2.51, "Zn–Se": 2.51, "K–Se": 3.52}, "neighbours": {"K": "8 Se at 3.52 Å [KSe₈ cube]", "Li": "4 Se at 2.51 Å and 4 Zn at 2.90 Å [LiSe₄ tetrahedron]", "Zn": "4 Se at 2.51 Å and 4 Li at 2.90 Å [ZnSe₄ tetrahedron]", "Se": "2 Li at 2.51 Å, 2 Zn at 2.51 Å and 4 K at 3.52 Å"}, "lowest_mixture_of_other_formulas": [{"formula": "K2Zn3Se4", "space_group": "Ibam", "share_of_atoms": 0.45, "formation_energy_eV_per_atom": -1.066, "structure_is_from": "the Materials Project"}, {"formula": "Li2Se", "space_group": "Fm-3m", "share_of_atoms": 0.3, "formation_energy_eV_per_atom": -1.429, "structure_is_from": "the Materials Project"}, {"formula": "K2ZnSe2", "space_group": "Ibam", "share_of_atoms": 0.25, "formation_energy_eV_per_atom": -1.234, "structure_is_from": "the Materials Project"}], "energy_above_that_mixture_meV_per_atom": -29}, "structure": {"cell": {"a": 4.102, "c": 13.799}, "sites": [["K", "2a", 0, 0, 0], ["Li", "2c", 0, 0.5, 0.25], ["Zn", "2d", 0, 0.5, 0.75], ["Se", "4e", 0, 0, 0.355]], "relaxed_in": "r²SCAN", "before_relaxation": {"source": "a calculated one, made by putting other elements into a structure from the Materials Project or the Crystallography Open Database and relaxing it with the learned potential PET-OMat", "space_group": "I-4m2", "cell": {"a": 4.154, "c": 13.92}, "sites": [["K", "2a", 0, 0, 0], ["Li", "2c", 0, 0.5, 0.25], ["Zn", "2d", 0, 0.5, 0.75], ["Se", "4e", 0, 0, 0.3552]]}}, "notes_on_the_results": {"notes": ["Through its 4 Se, Li shares edges with 4 Zn, and corners with 4 Li (Li–Se–Li 110°). Through its 4 Se, Zn shares edges with 4 Li, and corners with 4 Zn (Zn–Se–Zn 110°). That count leaves out K.", "The relaxed crystal is itself among the listed phases, one from OQMD.", "No moments survive from a start with parallel spins.", "The band gap is indirect, from a point near k = (0.13, 0.13, 0) to Γ. At their nearest, the two edges' k-points lie 0.29 Å⁻¹ apart. The least direct gap lies at Γ. Here k is in the reciprocal axes of the conventional cell."]}, "run_times": {"relaxation_and_ground_state": ["r²SCAN single point, 2 runs (5 atoms): 8 s (72 k-points, spin-polarised) and 8 s (400 k-points) on 4 vCPUs (Intel Xeon).", "r²SCAN relaxation (5 atoms, 72 k-points, 3 steps): 10 s on 4 vCPUs (Intel Xeon).", "r²SCAN single point with band energies, 2 runs (5 atoms, 72 k-points): 6 s (bands at 13 k-points) and 9 s (bands at 54 k-points) on 4 vCPUs (Intel Xeon).", "Together these used 2.7 vCPU-minutes."]}}